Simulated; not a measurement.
{"material": "AlN with In on 8.33% of the cation sites, as a (0001) film at 0% biaxial strain", "series": ["AlN with 4 X on cation sites, in a cell of 48 formula units, as a film at 0% strain: the element X changes", "AlN with n In on cation sites, in a cell of 48 formula units, as a film at 0% strain: the number n changes", "AlN with 4 In on cation sites, in a cell of 48 formula units, as a film: the strain changes"], "method": "Plane-wave PAW DFT in our DFT code, with static nuclei, in a neutral periodic cell of 48 formula units, Al44In4N48. Structures were searched with the learned potential PET-MAD, which also proposed the steps, and relaxed on r²SCAN+rVV10's forces at the k-point (¼, ¼, ¼). Values in r²SCAN, PBEsol and LDA are each relaxed again in that functional, on its own lattice, and HSE06's are single points on the r²SCAN+rVV10 structures. Energies, gaps and charges are taken on four k-points that include Γ, after a search for lower electronic states, which also tries spin in the main method, and in the others if the gap is narrow. A gap is between the last filled and the first empty level there, a defect's included. The smooth cutoff is centred at 570 eV, or 510 eV in HSE06. The film is a bulk cell with no surfaces, whose plane is held at this strain from the same composition's stress-free wurtzite phase (positive is tensile). Its height is free. The cations are in one fixed quasi-random arrangement. Coordinations are Hoppe's effective ones, with their weighted bond lengths. The layered structure is the wurtzite's own cell, relaxed with each column's mean buckling held at zero, so it needn't be a minimum. Two cells' levels are lined up by the mean electrostatic potential at their N atoms. There is no vibrational, surface or interface energy.", "known_errors": ["The checks against measurements give mean differences, for r²SCAN+rVV10 unless another method is named. Our marks were set beforehand. A value's is in brackets, and changes between compositions or stresses have to be within 50% of their size, with 80% going the right way.", "The lattice constant a, against AlScN and GaScN films: 0.8% off on 13 values (mark 1%); the changes are 31% off; 9 of 9 go the right way. This met our marks.", "The ratio c/a, against AlScN, AlBN, GaScN and ZnMgO films: 0.9% off on 20 values (mark 1.5%); the changes are 33% off; 12 of 12 go the right way. This met our marks.", "The HSE06 gap, against AlScN, AlBN, AlYN and ZnMgO films: 12% off on 13 values (mark 10%); the changes are 39% off; 7 of 8 go the right way. This missed our marks.", "The dopant's share past which rock salt is lower than wurtzite, against where it first appears in films: 33% off on 4 values (mark 25%). This missed our marks. It's 49% against 35 to 40% in AlScN, 37% against 58% in ZnMgO, and 19% against 30% in AlCrN.", "Other dopants weren't checked, nor the effects of vacancies or strain.", "VASP's r²SCAN+rVV10 differs by 1% on 7 energies (of 339 meV per formula unit on average).", "In undoped crystals, on 33 energies (of 350 meV per formula unit on average), the differences from the RPA are 3% for r²SCAN+rVV10, 5% for r²SCAN, 9% for PBEsol, 6% for LDA and 4% for HSE06.", "A doped cell's stress-free phases are searched twice, the second time harder. So a lower form may remain.", "Another quasi-random arrangement of the dopants changed 36 energies between phases by 5% on average, and 27 meV per formula unit at most."], "energy_over_the_wurtzite_phase_meV_per_formula_unit": {"layered hexagonal (held flat)": {"r²SCAN+rVV10": 473.1, "r²SCAN": 476.6, "PBEsol": 436.6, "LDA": 449.1, "HSE06": 468.6, "methods_agree_on_the_sign": "yes"}}, "lowest_of_these": {"r²SCAN+rVV10": "wurtzite", "r²SCAN": "wurtzite", "PBEsol": "wurtzite", "LDA": "wurtzite", "HSE06": "wurtzite"}, "changes": {"from": "AlN with In on 8.33% of the cation sites, stress-free", "the layered hexagonal (held flat) phase's energy over the wurtzite phase's, in meV per formula unit": {"r²SCAN+rVV10": 206.7, "r²SCAN": 200.5, "PBEsol": 202.9, "LDA": 214.9, "HSE06": 202.9, "methods_agree_on_the_sign": "yes"}, "the wurtzite phase's gap, in eV": {"r²SCAN+rVV10": 0.0, "r²SCAN": 0.0, "PBEsol": 0.0, "LDA": 0.0, "HSE06": 0.0, "methods_agree_on_the_sign": "too close to tell"}, "the wurtzite phase's last filled and first empty levels, in eV": {"HSE06": [0.0, 0.0]}}, "phases": {"wurtzite": {"search": "PET-MAD relaxed 17 starts, of which 17 kept this phase, and r²SCAN+rVV10 refined 1.", "r²SCAN+rVV10": {"a_A": 3.138, "c_A": 5.036, "c_over_a": 1.605, "mean_u": 0.3812, "least_and_most_buckling_of_a_column_A": [0.49, 0.65], "volume_per_cation_site_A3": 21.48, "by_element": {"Al": {"coordination": 4.0, "bond_A": 1.895, "bader_charge_e": 2.5}, "In": {"coordination": 4.0, "bond_A": 2.106, "bader_charge_e": 1.55}, "N": {"coordination": 3.9, "bond_A": 1.903, "bader_charge_e": -2.42}}, "mean_stress_in_the_plane_GPa": -0.1}, "r²SCAN": {"a_A": 3.142, "c_A": 5.043}, "PBEsol": {"a_A": 3.146, "c_A": 5.048}, "LDA": {"a_A": 3.121, "c_A": 5.008}, "gap_eV": {"r²SCAN+rVV10": 4.01, "r²SCAN": 4.02, "PBEsol": 3.36, "LDA": 3.6, "HSE06": 4.79}}, "layered hexagonal (held flat)": {"r²SCAN+rVV10": {"a_A": 3.138, "c_A": 4.523, "c_over_a": 1.441, "mean_u": 0.5, "least_and_most_buckling_of_a_column_A": [0.0, 0.0], "volume_per_cation_site_A3": 19.29, "by_element": {"Al": {"coordination": 3.4, "bond_A": 1.818, "bader_charge_e": 2.52}, "In": {"coordination": 3.9, "bond_A": 2.044, "bader_charge_e": 1.64}, "N": {"coordination": 3.3, "bond_A": 1.825, "bader_charge_e": -2.45}}, "mean_stress_in_the_plane_GPa": -32.6}, "r²SCAN": {"a_A": 3.142, "c_A": 4.544}, "PBEsol": {"a_A": 3.146, "c_A": 4.526}, "LDA": {"a_A": 3.121, "c_A": 4.474}, "gap_eV": {"r²SCAN+rVV10": 3.49, "r²SCAN": 3.48, "PBEsol": 2.86, "LDA": 3.13, "HSE06": 4.23}, "last_filled_and_first_empty_levels'_shifts_from_the_wurtzite_phase_eV": {"HSE06": [1.27, 0.72]}}}, "r²SCAN+rVV10_structure_of_the_wurtzite_phase": {"cell_A": [[9.415, 0.0, 0.0], [0.0, 10.871, 0.0], [0.0, 0.0, 10.072]], "fractional_positions": {"Al": "0.9989 0.0016 0.9998; 0.1653 0.2501 0.9997; 0.0010 0.1666 0.2497; 0.1619 0.4158 0.2464; 0.9957 0.9997 0.4996; 0.1619 0.2511 0.4996; 0.9999 0.1668 0.7492; 0.1612 0.4167 0.7548; 0.9984 0.5006 0.9998; 0.1647 0.7497 0.0006; 0.0023 0.6669 0.2496; 0.1626 0.9161 0.2453; 0.9951 0.4990 0.5001; 0.1616 0.7519 0.4995; 0.0010 0.6659 0.7494; 0.1626 0.9162 0.7551; 0.3326 0.0002 0.0001; 0.5007 0.2470 0.0050; 0.3307 0.1693 0.2464; 0.5028 0.4114 0.2464; 0.5047 0.2466 0.4951; 0.3312 0.1644 0.7541; 0.3308 0.5016 0.0057; 0.4983 0.7514 0.9962; 0.3299 0.6724 0.2472; 0.5005 0.9194 0.2456; 0.5028 0.7526 0.5052; 0.3290 0.6722 0.7544; 0.5017 0.9170 0.7549; 0.6683 0.0003 0.9995; 0.8337 0.2494 0.9994; 0.6690 0.1645 0.2494; 0.8363 0.4122 0.2500; 0.6721 0.9982 0.4994; 0.8336 0.2487 0.4990; 0.6685 0.1619 0.7490; 0.8375 0.4154 0.7505; 0.6697 0.4982 0.0013; 0.8368 0.7520 0.9961; 0.8369 0.9198 0.2491; 0.6747 0.4984 0.5020; 0.8360 0.7510 0.5046; 0.6702 0.6693 0.7501; 0.8352 0.9175 0.7502", "In": "0.3324 0.0000 0.4989; 0.5006 0.4136 0.7531; 0.3316 0.5014 0.4933; 0.6670 0.6683 0.2503", "N": "0.0001 0.0034 0.1880; 0.1647 0.2506 0.1874; 0.9989 0.1646 0.4404; 0.1468 0.4099 0.4324; 0.0003 0.0011 0.6900; 0.1671 0.2507 0.6911; 0.9999 0.1670 0.9384; 0.1653 0.4168 0.9443; 0.9976 0.5012 0.1884; 0.1644 0.7499 0.1880; 0.9982 0.6644 0.4407; 0.1477 0.9109 0.4322; 0.9998 0.4996 0.6900; 0.1643 0.7530 0.6899; 0.0008 0.6657 0.9380; 0.1645 0.9164 0.9440; 0.3310 0.0018 0.1921; 0.5010 0.2448 0.1919; 0.3313 0.1844 0.4329; 0.5194 0.4099 0.4362; 0.3312 0.9972 0.7100; 0.4994 0.2307 0.6828; 0.3331 0.1680 0.9432; 0.4987 0.4157 0.9627; 0.3327 0.5012 0.1976; 0.4850 0.7589 0.1810; 0.3338 0.6877 0.4345; 0.5180 0.9106 0.4331; 0.3159 0.5094 0.7026; 0.4990 0.7508 0.6953; 0.3314 0.6675 0.9426; 0.5014 0.9184 0.9425; 0.6690 0.9996 0.1881; 0.8351 0.2474 0.1894; 0.6703 0.1628 0.4386; 0.8344 0.4139 0.4392; 0.6682 0.9967 0.6898; 0.8328 0.2491 0.6896; 0.6667 0.1668 0.9393; 0.8343 0.4152 0.9391; 0.6706 0.4845 0.1863; 0.8505 0.7593 0.1830; 0.6684 0.6660 0.4605; 0.8342 0.9148 0.4395; 0.6833 0.5065 0.6886; 0.8369 0.7524 0.6935; 0.6676 0.6664 0.9422; 0.8339 0.9184 0.9385"}}, "run_times": ["one phase's search with PET-MAD, and its r²SCAN+rVV10 relaxations in our DFT code (96 atoms): 124 s on 4 vCPUs (AMD EPYC).", "one phase's search with PET-MAD, and its r²SCAN+rVV10 relaxations in our DFT code (96 atoms): 125 s on 8 vCPUs (AMD EPYC).", "one phase's r²SCAN+rVV10 relaxations in our DFT code as a clamped film, with starts and steps from PET-MAD (96 atoms): 114 s on 8 vCPUs (AMD EPYC).", "one route's r²SCAN+rVV10 relaxations and elastic bands in our DFT code, with starts and steps from PET-MAD (96 atoms): 1,251 s on 8 vCPUs (Intel Xeon).", "r²SCAN+rVV10 single points in our DFT code, with a search for lower electronic states and Bader charges (96 atoms): 303 s on 8 vCPUs (Intel Xeon).", "the phases, bands and saddle relaxed again in r²SCAN, in our DFT code, with steps from PET-MAD (96 atoms): 723 s on 8 vCPUs (Intel Xeon).", "r²SCAN single points in our DFT code, with a search for lower electronic states (96 atoms): 106 s on 8 vCPUs (Intel Xeon).", "the phases, bands and saddle relaxed again in PBEsol, in our DFT code, with steps from PET-MAD (96 atoms): 444 s on 8 vCPUs (Intel Xeon).", "PBEsol single points in our DFT code, with a search for lower electronic states (96 atoms): 44 s on 8 vCPUs (Intel Xeon).", "the phases, bands and saddle relaxed again in LDA, in our DFT code, with steps from PET-MAD (96 atoms): 607 s on 8 vCPUs (Intel Xeon).", "LDA single points in our DFT code, with a search for lower electronic states (96 atoms): 43 s on 8 vCPUs (Intel Xeon).", "HSE06 single points in our DFT code, with a search for lower electronic states (96 atoms): 321 s on 16 vCPUs (AMD EPYC)."]}